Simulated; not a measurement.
{"formula": "MgCr3O(PO4)3", "space_group": "P2_1/m", "property": "electric field gradients and quadrupole couplings", "method": {"name": "r²SCAN+U (U = 1 eV on Cr)", "program": "dft", "known_error": "In our tests on 74 crystals, none a known magnet or with a U, 83 quadrupole couplings lay typically 10% from the measured ones, but small ones can be far off, and in four salts with nearly degenerate d orbitals Fe's Mössbauer splittings were mostly 1.6 to 3 times too large."}, "notes": ["The gradients are for atoms at rest. Vzz is the tensor's principal value of largest size. A coupling is the size of eQVzz/h, for the isotope's tabulated quadrupole moment Q (Stone, IAEA, INDC(NDS)-0833, 2021). A site's number counts its element's sites in the structure's order.", "The remaining notes are on the crystal's structure and ground state.", "In our tests on oxides, the gap in r²SCAN with a U missed measured ones by 0.5 eV on average, and was about as often too wide as too narrow.", "r²SCAN+U can choose the wrong magnetic order, or give one to a crystal that really has none."], "caution": "Some of these results are doubtful; see the notes after them.", "structure": {"cell": {"a": 7.313, "b": 6.228, "c": 10.206, "beta": 100.24}, "sites": [["Mg", "2e", 0.3683, 0.25, 0.8378], ["Cr", "2a", 0, 0, 0], ["Cr", "2e", 0.3622, 0.25, 0.2016], ["Cr", "2e", 0.7677, 0.25, 0.4417], ["P", "2e", 0.2132, 0.25, 0.4871], ["P", "2e", 0.6885, 0.25, 0.1167], ["P", "2e", 0.7284, 0.25, 0.767], ["O", "2e", 0.0135, 0.25, 0.4088], ["O", "2e", 0.1206, 0.25, 0.0981], ["O", "2e", 0.3464, 0.25, 0.3869], ["O", "2e", 0.4911, 0.25, 0.0328], ["O", "2e", 0.6428, 0.25, 0.2577], ["O", "2e", 0.7892, 0.25, 0.6345], ["O", "2e", 0.9062, 0.25, 0.8785], ["O", "4f", 0.2111, 0.5377, 0.901], ["O", "4f", 0.2552, 0.0578, 0.582], ["O", "4f", 0.3965, 0.5627, 0.2056]], "relaxed_in": "r²SCAN+U (U = 1 eV on Cr)", "starting_structure": "a guess, made by putting other elements into a known structure and scaling its cell"}, "values": {"sites": {"Mg": {"Vzz_1e21_V_per_m2": -0.32, "asymmetry": 0.31, "Vzz_axis": "at 47° to its shortest bond (to O)", "isotope": "25Mg", "quadrupole_coupling_size_MHz": 1.54, "highest_NQR_line_MHz": 0.454}, "Cr1": {"Vzz_1e21_V_per_m2": -6.13, "asymmetry": 0.75, "isotope": "53Cr", "quadrupole_coupling_size_MHz": 22.2, "highest_NQR_line_MHz": 12.1}, "Cr2": {"Vzz_1e21_V_per_m2": -2.49, "asymmetry": 0.82, "isotope": "53Cr", "quadrupole_coupling_size_MHz": 9.03, "highest_NQR_line_MHz": 4.99}, "Cr3": {"Vzz_1e21_V_per_m2": 7.83, "asymmetry": 0.77, "isotope": "53Cr", "quadrupole_coupling_size_MHz": 28.4, "highest_NQR_line_MHz": 15.5}, "P1": {"Vzz_1e21_V_per_m2": -0.41, "asymmetry": 0.88}, "P2": {"Vzz_1e21_V_per_m2": 1.4, "asymmetry": 0.85}, "P3": {"Vzz_1e21_V_per_m2": -2.52, "asymmetry": 0.48}, "O1": {"Vzz_1e21_V_per_m2": 10.7, "asymmetry": 0.43, "isotope": "17O", "quadrupole_coupling_size_MHz": 6.65, "highest_NQR_line_MHz": 1.93}, "O2": {"Vzz_1e21_V_per_m2": -8.14, "asymmetry": 0.08, "isotope": "17O", "quadrupole_coupling_size_MHz": 5.04, "highest_NQR_line_MHz": 1.51}, "O3": {"Vzz_1e21_V_per_m2": 9.93, "asymmetry": 0.52, "isotope": "17O", "quadrupole_coupling_size_MHz": 6.15, "highest_NQR_line_MHz": 1.76}, "O4": {"Vzz_1e21_V_per_m2": 8.4, "asymmetry": 0.93, "isotope": "17O", "quadrupole_coupling_size_MHz": 5.2, "highest_NQR_line_MHz": 1.39}, "O5": {"Vzz_1e21_V_per_m2": -9.04, "asymmetry": 0.87, "isotope": "17O", "quadrupole_coupling_size_MHz": 5.6, "highest_NQR_line_MHz": 1.51}, "O6": {"Vzz_1e21_V_per_m2": 10.4, "asymmetry": 0.01, "isotope": "17O", "quadrupole_coupling_size_MHz": 6.45, "highest_NQR_line_MHz": 1.93}, "O7": {"Vzz_1e21_V_per_m2": -8.83, "asymmetry": 0.98, "isotope": "17O", "quadrupole_coupling_size_MHz": 5.47, "highest_NQR_line_MHz": 1.45}, "O8": {"Vzz_1e21_V_per_m2": 9.07, "asymmetry": 0.9, "isotope": "17O", "quadrupole_coupling_size_MHz": 5.61, "highest_NQR_line_MHz": 1.51}, "O9": {"Vzz_1e21_V_per_m2": 8.61, "asymmetry": 0.54, "isotope": "17O", "quadrupole_coupling_size_MHz": 5.33, "highest_NQR_line_MHz": 1.52}, "O10": {"Vzz_1e21_V_per_m2": 8.71, "asymmetry": 0.79, "isotope": "17O", "quadrupole_coupling_size_MHz": 5.39, "highest_NQR_line_MHz": 1.48}}}, "ground_state": {"method": "r²SCAN+U", "program": "dft", "energy_above_hull_meV_per_atom": 66, "magnetic_order": "ferrimagnetic", "kind_of_order_is_decided_in_this_method": false}, "notes_on_the_results": {"notes": ["The gradients are those of the magnetic state, whose order, uneven filling of the orbitals or slight distortion can give a site a gradient or an asymmetry that the structure's symmetry forbids. Where it makes a site's atoms differ, the largest is given. Vzz runs from −8.14 to −7.00 at O2. An NQR line leaves out the hyperfine field of that order, which would split it.", "Where the asymmetry is near 1, Vzz's sign and axis say little.", "The remaining notes are on the crystal's structure and ground state.", "The magnetic order is undecided, since the lowest states are too close to rank with confidence.", "The gap depends on the order: in r²SCAN+U and on the same k-points, another state, with opposed spins and no net moment, has a gap that is 0.42 eV wider."]}, "run_times": {"this_property": ["r²SCAN+U single point with electric field gradients (40 atoms, 80 k-points, spin-polarised): 93 s on 16 vCPUs (AMD EPYC)."]}}